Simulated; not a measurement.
{"formula": "V3Mn2Fe", "space_group": "P4/mmm", "property": "electric field gradients and quadrupole couplings", "method": {"name": "r²SCAN", "program": "dft", "known_error": "In our tests on 74 crystals, none a known magnet or with a U, 83 quadrupole couplings lay typically 10% from the measured ones, but small ones can be far off, and in four salts with nearly degenerate d orbitals Fe's Mössbauer splittings were mostly 1.6 to 3 times too large."}, "notes": ["The gradients are for atoms at rest. Vzz is the tensor's principal value of largest size. A coupling is the size of eQVzz/h, for the isotope's tabulated quadrupole moment Q (Stone, IAEA, INDC(NDS)-0833, 2021). A site's number counts its element's sites in the structure's order.", "The gradients are those of the magnetic state, whose order, uneven filling of the orbitals or slight distortion can give a site a gradient or an asymmetry that the structure's symmetry forbids. Where it makes a site's atoms differ, the largest is given. An NQR line leaves out the hyperfine field of that order, which would split it.", "The remaining notes are on the crystal's structure and ground state.", "r²SCAN puts the magnetic metals Cr, Fe and Co too low in energy beside many of their compounds, so one that has been made can seem unstable, most of all where that element is among its competing phases.", "r²SCAN can give a metal moments that are too large, or that the real one lacks, and can choose the wrong order.", "r²SCAN's large moments on V made several metals' volumes over 5% too large in our tests."], "caution": "Some of these results are doubtful; see the notes after them.", "structure": {"cell": {"a": 2.977, "c": 8.978}, "sites": [["V", "1a", 0, 0, 0], ["V", "2g", 0, 0, 0.3364], ["Mn", "2h", 0.5, 0.5, 0.1661], ["Fe", "1d", 0.5, 0.5, 0.5]], "relaxed_in": "r²SCAN", "starting_structure": "a calculated one from the Alexandria database"}, "values": {"sites": {"V1": {"Vzz_1e21_V_per_m2": 0.37, "asymmetry": 0.0, "Vzz_axis": "along c", "isotope": "51V", "quadrupole_coupling_size_MHz": 0.471, "highest_NQR_line_MHz": 0.101}, "V2": {"Vzz_1e21_V_per_m2": -0.28, "asymmetry": 0.0, "Vzz_axis": "along c", "isotope": "51V", "quadrupole_coupling_size_MHz": 0.347, "highest_NQR_line_MHz": 0.074}, "Mn": {"Vzz_1e21_V_per_m2": 0.11, "asymmetry": 0.0, "isotope": "55Mn", "quadrupole_coupling_size_MHz": 0.898, "highest_NQR_line_MHz": 0.269}, "Fe": {"Vzz_1e21_V_per_m2": 0.0}}}, "ground_state": {"method": "r²SCAN", "program": "dft", "energy_above_hull_meV_per_atom": 9, "magnetic_order": "ferrimagnetic"}, "notes_on_the_results": {"notes": ["By Löwdin's projections, V1's d orbitals hold 3.95 electrons, and dxy + dx²−y² − (dxz + dyz)/2 − dz² is 0.00, with z along the axis of Vzz; V2's d orbitals hold 3.93 electrons, and dxy + dx²−y² − (dxz + dyz)/2 − dz² is −0.01, with z along the axis of Vzz. These counts move charge from anions to cations, so they compare only between sites with like neighbours, and to about 0.03 electron. A positive imbalance makes Vzz more positive, but uneven p orbitals, which aren't counted, often outweigh it.", "At Fe, Vzz is under 0.005 in size, and is counted as zero.", "At Mn, a coarser mesh of k-points may change the gradient by up to a quarter, or by 0.04 × 10²¹ V/m² where it is small."]}, "run_times": {"this_property": ["r²SCAN single point with electric field gradients, 2 runs (6 atoms, spin-polarised): 29 s (2,250 k-points) and 52 s (4,800 k-points) on 16 vCPUs (AMD EPYC).", "r²SCAN single point (6 atoms, 1,152 k-points, spin-polarised): 34 s on 4 vCPUs (AMD EPYC).", "Together these used 24 vCPU-minutes."]}}